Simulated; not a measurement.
{"formula": "Rb2MgH4", "space_group": "Pnma", "property": "relaxed structure and formation energy", "method": {"name": "r²SCAN", "program": "dft", "known_error": "On compounds other than oxides and halides in our tests, it missed measured formation enthalpies by 0.06 eV per atom and volumes by 1.6% on average. Its competing phases and elements may have used one too. Put on one zero, their energies agreed within 0.13 meV per atom in nine of ten, but about one magnetic run in fifty ended in another state."}, "notes": ["A learned potential took the relaxation's first steps, and DFT finished it. No distortion of lower symmetry was looked for, except any that an order of spins or orbitals brings, so the crystal may be unstable against one.", "The hull is built from a list of measured and predicted phases of these elements, in the same method. Most of those were relaxed by a learned potential and then loosely by DFT, which in a few left the potential's cell as it was.", "The formation energy leaves out zero-point energy, which matters with so much hydrogen.", "A label such as Rb1 counts that element's sites, in the structure's order.", "The formation energy is relative to bcc Rb, hcp Mg and H₂ molecules.", "The relaxed crystal is itself among the listed phases, one from the Materials Project.", "The gap in r²SCAN is typically 20 to 30% too narrow, by our tests."], "structure": {"cell": {"a": 8.136, "b": 6.319, "c": 11.138}, "sites": [["Rb", "4c", 0.009, 0.25, 0.1979], ["Rb", "4c", 0.3462, 0.25, 0.9151], ["Mg", "4c", 0.2762, 0.25, 0.5794], ["H", "4c", 0.188, 0.25, 0.4259], ["H", "4c", 0.5013, 0.25, 0.5801], ["H", "8d", 0.1935, 0.0126, 0.6534]], "relaxed_in": "r²SCAN", "before_relaxation": {"source": "a calculated one from the Materials Project", "space_group": "Pnma", "cell": {"a": 8.267, "b": 6.398, "c": 11.237}, "sites": [["Rb", "4c", 0.0068, 0.25, 0.1999], ["Rb", "4c", 0.3374, 0.25, 0.9151], ["Mg", "4c", 0.2727, 0.25, 0.5803], ["H", "4c", 0.1851, 0.25, 0.4277], ["H", "4c", 0.4952, 0.25, 0.5791], ["H", "8d", 0.1953, 0.0125, 0.6553]]}}, "values": {"formation_energy_eV_per_atom": -0.3, "energy_above_hull_meV_per_atom": 27, "cohesive_energy_eV_per_atom": 2.09, "band_gap_eV": 4.44, "gap_is_direct": false, "least_direct_gap_eV": 4.46, "density_g_per_cm3": 2.31, "volume_Å3_per_atom": 20.45, "magnetic_order": "none", "dimensions_of_bonding": 3, "is_polar": false, "nearest_neighbours_Å": {"Mg–H": 1.83, "Rb–H": 2.81}, "neighbours": {"Rb1": "9 H at 2.87 to 3.42 Å", "Rb2": "8 H (1 at 2.81 and 7 at 3.15 to 3.30 Å)", "Mg": "4 H (1 at 1.83, 2 at 1.84 and 1 at 1.85 Å) [MgH₄ tetrahedron, angles 106 to 113°]", "H1": "1 Mg at 1.85 Å and 5 Rb at 2.93 to 3.30 Å", "H2": "1 Mg at 1.83 Å and 4 Rb (1 at 2.81, 1 at 3.10 and 2 at 3.42 Å)", "H3": "1 Mg at 1.84 Å and 4 Rb at 2.87 to 3.29 Å"}, "shortest_distances_of_other_pairs_Å": {"Rb–Mg": 3.5}, "lowest_mixture_of_other_formulas": [{"formula": "Rb4Mg3H10", "space_group": "Cmce", "share_of_atoms": 0.809, "formation_energy_eV_per_atom": -0.334, "structure_is_from": "the Materials Project"}, {"formula": "RbH", "space_group": "Fm-3m", "share_of_atoms": 0.191, "formation_energy_eV_per_atom": -0.257, "structure_is_from": "the Materials Project"}], "energy_above_that_mixture_meV_per_atom": 19}, "notes_on_the_results": {"notes": ["The crystal lies 27 meV per atom above another structure of this formula, one built by analogy in space group I4/mmm. That structure has a formation energy of −0.327 eV per atom and 17.4 Å³ per atom, and is listed with 7 atoms in its primitive cell. On its own mesh of k-points, that structure's gap is 3.9 eV in r²SCAN.", "No moments survive from a start with parallel spins.", "The band gap is indirect, from a point near k = (0, 0.23, 0) to the zone-boundary point k = (0, 0.5, 0.5). The least direct gap lies at a point near k = (0, 0.29, 0). Here k is in the reciprocal axes of the conventional cell."]}, "run_times": {"relaxation_and_ground_state": ["r²SCAN single point (28 atoms, 16 k-points, spin-polarised): 22 s on 4 vCPUs (AMD EPYC).", "r²SCAN single point (28 atoms, 72 k-points): 8 s on 16 vCPUs (AMD EPYC).", "r²SCAN relaxation (28 atoms, 16 k-points, 4 steps): 7 s on 16 vCPUs (AMD EPYC).", "r²SCAN single point with band energies, 2 runs (28 atoms, 16 k-points): 8 s (bands at 21 k-points) and 27 s (bands at 43 k-points) on 16 vCPUs.", "Together these used 15 vCPU-minutes."]}}